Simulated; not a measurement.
{"formula": "Ca3NTe", "space_group": "Pm-3m", "property": "Bader charges", "method": {"name": "r²SCAN, with Bader's analysis of the density", "program": "our DFT code", "known_error": "In our tests on over 100 crystals, our DFT code's and VASP's mean charges of an element differed by 0.01 e in the median, and by about 0.3 e at most, in perchlorates, where our DFT code's match a calculation with all the electrons."}, "notes": ["A Bader charge is not an oxidation state: in a salt it's usually smaller, and in an alloy it also counts how the atoms share the space.", "Our own script averages the atoms' charges, and gives any maximum of the density on a bond between two like atoms of a non-metal or metalloid to those atoms.", "Electrons between the atoms, as in an electride, count as an atom's unless the density has a maximum there.", "The values leave out spin–orbit coupling."], "caution": "The crystal's structure or ground state is in some doubt; see the notes after the results.", "values": {"mean_charges_e": {"Ca": 1.33, "N": -2.06, "Te": -1.93}, "mean_basin_volumes_Å3": {"Ca": 14.6, "N": 20.1, "Te": 50.0}}, "structure": {"cell": {"a": 4.847}, "sites": [["Ca", "3c", 0, 0.5, 0.5], ["N", "1b", 0.5, 0.5, 0.5], ["Te", "1a", 0, 0, 0]], "relaxed_in": "r²SCAN", "starting_structure": "a calculated one from the Alexandria database"}, "ground_state": {"method": "r²SCAN", "program": "our DFT code", "energy_above_hull_meV_per_atom": 115, "magnetic_order": "ferromagnetic", "kind_of_order_is_decided_in_this_method": false}, "notes_on_the_results": {"notes": ["The remaining notes are on the crystal's structure and ground state.", "The magnetic order is undecided, since the lowest states are too close to rank with confidence. DFT often gives a metal weak moments that the real one lacks, so this one's may not be real."]}, "run_times": {"this_property": ["Our DFT code, r²SCAN single point with Bader charges (5 atoms, 864 k-points, spin-polarised): 12 s on 4 vCPUs (AMD EPYC)."]}}